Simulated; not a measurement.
{"formula": "Zr2Cu", "space_group": "I4/mmm", "property": "plasma frequency and Fermi velocity", "method": {"name": "r²SCAN", "program": "The DFT code and BoltzTraP2 26.3.1", "known_error": "In our tests on 28 metals, its plasma frequencies missed the measured ones by 13% in the median and were mostly too high, most of all in the magnets Fe and FeSn, at 1.7 and 2.6 times the measured."}, "notes": ["BoltzTraP2 interpolated the bands from 302 irreducible k-points. The sums over the Fermi surface are at 300 K, without spin–orbit coupling. The plasma frequency is Drude's, unscreened. All electrons are taken to have one mean free path λ, which isn't calculated. Correlations that make electrons heavier are left out."], "caution": "The crystal's structure or ground state is in some doubt; see the notes after the results.", "values": {"plasma_frequency_eV": 3.79, "rms_fermi_velocity_1e5_m_per_s": 4.46, "resistivity_times_mean_free_path_1e-16_ohm_m2": 16.1, "lowest_plasma_frequency_eV": 3.43, "highest_plasma_frequency_eV": 3.96, "resistivity_times_mean_free_path_along_best_axis_1e-16_ohm_m2": 14.2, "resistivity_times_mean_free_path_along_worst_axis_1e-16_ohm_m2": 22.2}, "structure": {"cell": {"a": 3.218, "c": 11.192}, "sites": [["Zr", "4e", 0, 0, 0.3463], ["Cu", "2a", 0, 0, 0]], "relaxed_in": "r²SCAN", "starting_structure": "a measured one from the Crystallography Open Database"}, "ground_state": {"method": "r²SCAN", "program": "dft", "energy_above_hull_meV_per_atom": 0, "magnetic_order": "none"}, "notes_on_the_results": {"notes": ["The plasma frequency is 3.96 eV in the ab plane and 3.43 along c, with a root mean square of 3.79.", "The resistivity times λ is 14.2 × 10⁻¹⁶ Ω m² in the ab plane and 22.2 along c, with a harmonic mean of 16.1.", "The remaining notes are on the crystal's structure and ground state.", "Learned potentials relaxed some other structures of this formula and put them higher, and DFT didn't calculate them, so one may still be lower."]}, "run_times": {"this_property": ["r²SCAN single point with band energies, 3 runs (3 atoms, 800 k-points): from 8 s (bands at 117 k-points) to 12 s (bands at 320 k-points) on 4 vCPUs (Intel Xeon), summing to 32 s.", "BoltzTraP2, band interpolation and Boltzmann transport, 2 runs (3 atoms, 3 bands): 4 s (117 irreducible k-points) and 4 s (302 irreducible k-points) on 4 vCPUs (AMD EPYC).", "Together these used 2.7 vCPU-minutes."]}}